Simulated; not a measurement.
{"formula": "Ce2Th2Te7", "space_group": "Cm", "property": "magnetic ground state among collinear orders", "method": {"name": "r²SCAN+rVV10", "program": "dft", "known_error": "On compounds of Ce, Yb and the actinides in our tests, it told rightly whether a magnet has a net moment or is an antiferromagnet in 29 of 41, and gave moments to 30 of 43 that have no magnetic order. Its competing phases and elements may have used any of our builds. Put on one zero, their energies agreed within 0.13 meV per atom in nine of ten, but about one magnetic run in fifty ended in another state."}, "notes": ["The moments are spins alone, and a site's is that within a sphere whose radius is about 0.4 of its atom's shortest bond.", "A label such as Ce1 counts that element's sites, in the structure's order.", "The values with spin–orbit coupling rest on a further run, with no atom moved and the spins started along c. All the others leave it out. A small change in Ce's spin doesn't show that the coupling matters little.", "The polarisation is averaged over about 0.1 eV.", "r²SCAN leaves the 4f electron of trivalent Ce at the Fermi level, which can make an insulator a metal. A partly filled 4f shell has several states in r²SCAN, and a calculation can end in one that is up to 0.1 eV per atom above the lowest.", "r²SCAN+rVV10 can give a metal moments that are too large, or that the real one lacks, and can choose the wrong order.", "The moment on Ce is the spin alone, without the orbital moment, which opposes the spin and is usually larger."], "caution": "Some of these results are doubtful; see the notes after them.", "values": {"magnetic_order": "ferrimagnetic", "kind_of_order_is_decided_in_this_method": false, "net_moment_μB_per_formula_unit": 0.0, "site_moments_μB": {"Ce1": 1.02, "Ce2": -1.01}, "spin_polarisation_at_fermi_level_percent": 10, "with_spin_orbit": {"sizes_of_spin_moments_μB": {"Ce": 1.0}}, "without_it_on_the_same_k_points": {"sizes_of_spin_moments_μB": {"Ce": 1.01}}, "list_of_orders_from_another_structure_or_filling": [{"order": "spins opposed in all of the Ce–Ce pairs at 4.46 Å, half at 5.44 Å and all at 7.70 Å", "energy_meV_per_magnetic_atom": -93}, {"order": "spins opposed in all of the Ce–Ce pairs at 4.46 Å, half at 5.44 Å and none at 7.70 Å", "energy_meV_per_magnetic_atom": -93}, {"order": "parallel spins with another filling of the orbitals", "energy_meV_per_magnetic_atom": -22}, {"order": "spins opposed in none of the Ce–Ce pairs at 4.46 Å, none at 5.44 Å and all at 7.70 Å", "energy_meV_per_magnetic_atom": 0.0}, {"order": "parallel spins", "energy_meV_per_magnetic_atom": 0}, {"order": "the ground state's order (spins opposed in none of the Ce–Ce pairs at 4.46 Å, all at 5.44 Å and all at 7.70 Å)", "energy_meV_per_magnetic_atom": 0.2}]}, "structure": {"cell": {"a": 18.759, "b": 4.479, "c": 9.913, "beta": 120.29}, "sites": [["Ce", "2a", 0, 0, 0], ["Ce", "2a", 0.4729, 0, 0.4631], ["Th", "2a", 0.2323, 0, 0.4687], ["Th", "2a", 0.73, 0, 0.9177], ["Te", "2a", 0.1236, 0, 0.6377], ["Te", "2a", 0.2191, 0, 0.1378], ["Te", "2a", 0.3401, 0, 0.8531], ["Te", "2a", 0.5443, 0, 0.8338], ["Te", "2a", 0.5944, 0, 0.2927], ["Te", "2a", 0.8642, 0, 0.5472], ["Te", "2a", 0.9099, 0, 0.2057]], "relaxed_in": "r²SCAN+rVV10", "starting_structure": "a calculated one from the Alexandria database"}, "ground_state": {"method": "r²SCAN+rVV10", "program": "dft", "energy_above_hull_meV_per_atom": 13}, "notes_on_the_results": {"notes": ["By their coarse meshes of k-points, the list's energies can be several meV off.", "The crystal's relaxation began in space group Imm2 with 11 atoms in the primitive cell, and didn't keep that symmetry.", "The magnetic order is undecided, since the lowest states are too close to rank with confidence. One of them has a net moment of 2.0 μB per formula unit, and the values are for another. Its opposed Ce moments are equal, as in an antiferromagnet, and it counts as ferrimagnetic only because no symmetry relates their sites. Spins are parallel out to 4.48 Å, and opposed in all of the Ce1–Ce2 pairs at 5.36 Å and in all at 5.56 Å.", "This is the lowest state found from nine collinear starts. The list's distances and energies, per Ce, are from rougher runs with fewer k-points, on the structure to which parallel spins first relaxed. With the two compared states relaxed and with the full k-points, this state lies 2.3 meV per Ce below parallel spins. The order that is lowest in the list ends 3.2 meV per Ce above this one. The list leaves out further states, from +0.1 up.", "Parallel spins gain 95 meV per Ce by a distortion that changes the crystal's symmetry, to which an opposed order led, and the comparison allows for that. Much of that gain may come from another filling of the f orbitals, and not from the atoms' moves.", "The list is from before parallel spins gained 95 meV per Ce, so its differences hold much of that gain, and aren't couplings of the spins.", "The ground state's bands, in r²SCAN+rVV10, touch or overlap only slightly, and that functional can close a real gap."]}}